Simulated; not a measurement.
{"formula": "Os", "space_group": "P6_3/mmc", "property": "sound speeds, the Debye temperature, and rough estimates of the thermal conductivity", "method": {"name": "Christoffel's equation for sound, starting from the crystal as relaxed in r²SCAN", "program": "dft", "run_in": "r²SCAN", "by_quantity": ["Debye temperature, longitudinal speed of sound, transverse speed of sound: r²SCAN, from the elastic constants"], "in_general": "The elastic constants, from strained cells in the ground state's own method, give the speeds and the Debye temperature. Cahill's model gives the conductivity of a glass, and Slack's formula a rough one for the crystal, with no scattering calculated and the anharmonicity guessed from Poisson's ratio. In our test on 51 measured crystals, with r²SCAN's elastic constants, Slack's was typically off by a factor of 2.6, either way. The ground state's own program gives the stresses. Our own scripts fit the elastic constants to them, and apply the published formulas."}, "values": {"longitudinal_sound_speed_of_a_polycrystal_in_km/s": 5.97, "shear_sound_speed_of_a_polycrystal_in_km/s": 3.53, "Debye_mean_of_the_sound_speeds_in_km/s": 3.91, "highest_sound_speed_in_any_direction_in_km/s": 6.28, "lowest_sound_speed_in_any_direction_in_km/s": 3.48, "acoustic_impedance_of_a_polycrystal_in_MRayl": 134.7, "Debye_temperature_from_the_elastic_constants_in_K": 482, "least_lattice_thermal_conductivity_at_300_K_by_Cahill's_model_in_W/(m_K)": 1.07, "lattice_thermal_conductivity_at_300_K_by_Slack's_formula_in_W/(m_K)": null}, "structure": {"cell": {"a": 2.738, "c": 4.316}, "sites": [["Os", "2c", "1/3", "2/3", 0.25]], "relaxed_in": "r²SCAN", "starting_structure": "a measured one from the Crystallography Open Database"}, "notes_on_the_results": {"notes": ["Sound, from the elastic constants by the DFT code's r²SCAN: in a polycrystal 5.97 km/s lengthwise and 3.53 in shear, from a bulk modulus of 431 GPa, a shear modulus of 280 GPa and a density of 22.54 g/cm³. Its acoustic impedance is 134.7 MRayl.", "The three waves' speeds in km/s are 5.91, 3.48 and 3.48 along a; 6.28, 3.48 and 3.48 along c. Over all directions they range from 3.48 to 6.28.", "Debye temperature: 482 K, from a mean speed of 3.91 km/s, which is over the single crystal's directions and weights the slowest waves most.", "Cahill's model gives 1.07 W/(m K) at 300 K for the conductivity that its lattice would have as a glass, which is roughly the least that it could have.", "In r²SCAN it is a metal, whose electrons carry and scatter heat, so Slack's estimate is left out."]}, "run_times": {"this_calculation": ["r²SCAN relaxation in a fixed cell for the elastic constants, 4 runs (2 atoms, 17,100 k-points): from 4 s (1 step) to 42 s (4 steps) on 16 vCPUs, summing to 91 s."]}}